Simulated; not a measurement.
{"formula": "TaCrPt14", "space_group": "P4/mmm", "property": "electric field gradients and quadrupole couplings", "method": {"name": "r²SCAN", "program": "dft", "known_error": "In our tests on 74 crystals, none a known magnet or with a U, 83 quadrupole couplings lay typically 10% from the measured ones, but small ones can be far off, and in four salts with nearly degenerate d orbitals Fe's Mössbauer splittings were mostly 1.6 to 3 times too large."}, "notes": ["Spin–orbit coupling is left out, which can move the gradients at and beside Ta and Pt. In our tests it moved some heavy elements' by next to nothing, and Bi's in Bi₂Se₃ by over half.", "The gradients are those of the magnetic state, whose order, uneven filling of the orbitals or slight distortion can give a site a gradient or an asymmetry that the structure's symmetry forbids.", "The remaining notes are on the crystal's structure and ground state.", "r²SCAN puts the magnetic metals Cr, Fe and Co too low in energy beside many of their compounds, so one that has been made can seem unstable, most of all where that element is among its competing phases.", "r²SCAN can give a metal moments that are too large, or that the real one lacks, and can choose the wrong order."], "caution": "Some of these results are doubtful; see the notes after them.", "structure": {"cell": {"a": 5.559, "c": 7.899}, "sites": [["Ta", "1a", 0, 0, 0], ["Cr", "1c", 0.5, 0.5, 0], ["Pt", "1b", 0, 0, 0.5], ["Pt", "1d", 0.5, 0.5, 0.5], ["Pt", "2e", 0, 0.5, 0.5], ["Pt", "2f", 0, 0.5, 0], ["Pt", "8r", 0.2506, 0.2506, 0.2419]], "relaxed_in": "r²SCAN", "starting_structure": "a calculated one from the Alexandria database"}, "values": {"sites": null}, "ground_state": {"method": "r²SCAN", "program": "dft", "energy_above_hull_meV_per_atom": 31, "magnetic_order": "antiferromagnetic", "kind_of_order_is_decided_in_this_method": false}, "notes_on_the_results": {"notes": ["The gradients are for atoms at rest. Vzz is the tensor's principal value of largest size, in 10²¹ V/m², and η its asymmetry. A site's number counts its element's sites in the structure's order. None is given as a value, since a gradient at Pt didn't settle.", "The gradient at Pt1 didn't settle, since its Vzz of about +0.58 changes by 0.17 on a coarser mesh of k-points.", "At Pt2, Vzz = −3.58 along c and η = 0.", "At Pt3, Vzz = +3.47 along c and η = 0.26. A coarser mesh of k-points changes it by 12%.", "At Pt4, Vzz = +9.39 at right angles to c (towards a neighbouring Ta) and η = 0.48.", "At Pt5, Vzz = −1.54 at right angles to c and η = 0.31. A coarser mesh of k-points changes it by 11%.", "By Löwdin's projections, Pt2's d orbitals hold 9.05 electrons, and dxy + dx²−y² − (dxz + dyz)/2 − dz² is −0.12, with z along the axis of Vzz; Pt3's d orbitals hold 8.95 electrons, and dxy + dx²−y² − (dxz + dyz)/2 − dz² is −0.01, with z along the axis of Vzz; Pt4's d orbitals hold 8.93 electrons, and dxy + dx²−y² − (dxz + dyz)/2 − dz² is +0.06, with z along the axis of Vzz. These counts move charge from anions to cations, so they compare only between sites with like neighbours, and to about 0.03 electron. A positive imbalance makes Vzz more positive, but uneven p orbitals, which aren't counted, often outweigh it.", "Vzz at other sites: Ta −4.61, Cr +2.72.", "At another element's site that isn't called unsure, a coarser mesh of k-points may change the gradient by up to a quarter, or by 0.04 × 10²¹ V/m² where it is small.", "The remaining notes are on the crystal's structure and ground state.", "The magnetic order is undecided, since the lowest states are too close to rank with confidence."]}, "run_times": {"this_property": ["r²SCAN single point with electric field gradients, 2 runs (32 atoms, spin-polarised, 800 eV cutoff): 2.9 min (147 k-points) and 3.6 min (200 k-points) on 16 vCPUs.", "r²SCAN single point (32 atoms, 432 k-points, spin-polarised): 2.2 min on 16 vCPUs (Intel Xeon).", "Together these used 2.3 vCPU-hours."]}}